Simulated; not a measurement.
{"formula": "HfMo2O8", "space_group": "P-3m1", "property": "effective masses", "method": {"name": "r²SCAN+rVV10 without spin–orbit coupling or phonons, as the bare bands' conductivity masses, averaged over each edge's carriers at 300 K", "program": "The DFT code and BoltzTraP2 26.3.1", "known_error": "We have no test on bands as narrow as its holes', whose masses depend strongly on the functional, and whose real carriers often hop as small polarons, while in our tests the electrons' masses of 12 semiconductors were 8% off HSE06's."}, "notes": ["A carrier's mass is the harmonic mean over directions.", "The distance to the next band is the least at one k-point, among the states within 0.1 eV of the edge.", "Coordinates of k are in the reciprocal axes of the conventional cell.", "The remaining notes are on the crystal's structure and ground state.", "In a wide-gap oxide of Ti, V, Nb, Ta, Mo or W, the gap in r²SCAN+rVV10 is typically 0 to 15% below the measured edge of absorption, by our tests."], "values": {"electron_mass_mₑ": 1.1, "electron_masses_by_direction_mₑ": {"in the ab plane": 0.74, "along c": 10}, "electron_density_of_states_mass_mₑ": 2.5, "effective_density_of_conduction_states_at_300_K_per_cm3": 9.6e+19, "conduction_bottom_at": "Γ", "distance_to_the_next_conduction_band_eV": 0.0, "hole_mass_mₑ": 4.1, "hole_masses_by_direction_mₑ": {"in the ab plane": 3.9, "along c": 4.6}, "hole_density_of_states_mass_mₑ": 12, "effective_density_of_valence_states_at_300_K_per_cm3": 1.1e+21, "valence_top_at": "near k = (0, 0.33, 0.16)", "distance_to_the_next_valence_band_eV": 0.0}, "structure": {"cell": {"a": 5.878, "c": 5.637}, "sites": [["Hf", "1a", 0, 0, 0], ["Mo", "2d", "1/3", "2/3", 0.3065], ["O", "2d", "1/3", "2/3", 0.6082], ["O", "6i", 0.1669, 0.8331, 0.2066]], "relaxed_in": "r²SCAN+rVV10", "starting_structure": "a calculated one from the Open Quantum Materials Database"}, "ground_state": {"method": "r²SCAN+rVV10", "program": "dft", "energy_above_hull_meV_per_atom": 27, "magnetic_order": "none"}, "notes_on_the_results": {"notes": ["Two bands meet at the conduction bottom.", "The remaining notes are on the crystal's structure and ground state.", "The crystal lies 27 meV per atom above another structure of this formula, one from the Materials Project in space group C2/c."]}, "run_times": {"this_property": ["r²SCAN+rVV10 single point with band energies, 2 runs (11 atoms, 4×4×4 k-mesh): 7 s (bands at 1 k-point) and 10 s (bands at 51 k-points) on 4 vCPUs (AMD EPYC).", "r²SCAN+rVV10 single point with band energies, 4 runs (11 atoms, 4×4×4 k-mesh): from 6 s (bands at 111 k-points) to 9 s (bands at 320 k-points) on 16 vCPUs (AMD EPYC), summing to 32 s.", "BoltzTraP2, band interpolation and Boltzmann transport (11 atoms, 7 bands, 390 irreducible k-points): 9 s on 4 vCPUs (AMD EPYC).", "Together these used 10 vCPU-minutes."]}}